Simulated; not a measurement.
{"formula": "GdI", "space_group": "R-3m", "property": "Bader charges", "method": {"name": "r²SCAN+rVV10, with Bader's analysis of the density", "program": "our DFT code", "known_error": "In our tests on over 100 crystals, our DFT code's and VASP's mean charges of an element differed by 0.01 e in the median, and by about 0.3 e at most, in perchlorates, where our DFT code's match a calculation with all the electrons."}, "notes": ["A Bader charge is not an oxidation state: in a salt it's usually smaller, and in an alloy it also counts how the atoms share the space.", "Our own script averages the atoms' charges, and gives any maximum of the density on a bond between two like atoms of a non-metal or metalloid to those atoms.", "Electrons between the atoms, as in an electride, count as an atom's unless the density has a maximum there.", "The values leave out spin–orbit coupling.", "The remaining notes are on the crystal's structure and ground state.", "Without a U, r²SCAN+rVV10 can turn an insulating oxide or halide with moments into a metal."], "caution": "The crystal's structure or ground state is in some doubt; see the notes after the results.", "structure": {"cell": {"a": 3.989, "c": 31.306}, "sites": [["Gd", "6c", 0, 0, 0.2097], ["I", "6c", 0, 0, 0.3895]], "relaxed_in": "r²SCAN+rVV10", "starting_structure": "a calculated one from the Alexandria database"}, "values": {"mean_charges_e": {"Gd": 0.68, "I": -0.68}, "mean_basin_volumes_Å3": {"Gd": 29.3, "I": 42.6}}, "ground_state": {"method": "r²SCAN+rVV10", "program": "our DFT code", "energy_above_hull_meV_per_atom": 29, "magnetic_order": "ferromagnetic", "kind_of_order_is_decided_in_this_method": false}, "notes_on_the_results": {"notes": ["The remaining notes are on the crystal's structure and ground state.", "The crystal's relaxation began in space group C2/m with 4 atoms in the primitive cell, and ended within 0.03 Å of the higher symmetry of space group R-3m.", "The magnetic order is undecided, since the lowest states are too close to rank with confidence.", "r²SCAN+rVV10 can choose the wrong magnetic order in a metal."]}, "run_times": {"this_property": ["Our DFT code, r²SCAN+rVV10 single point with Bader charges (4 atoms, 1,600 k-points, spin-polarised): 2.1 min on 16 vCPUs (Intel Xeon)."]}}